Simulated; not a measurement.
{"formula": "AgBi(SeO4)2", "space_group": "I-4", "property": "electric field gradients and quadrupole couplings", "method": {"name": "r²SCAN", "program": "dft", "known_error": "In our tests on 74 crystals, 83 quadrupole couplings of various elements lay typically 10% from the measured ones, and within 25% four times in five, though small ones can be far off."}, "notes": ["The gradients are for atoms at rest. Vzz is the tensor's principal value of largest size. A coupling is the size of eQVzz/h, for the isotope's tabulated quadrupole moment Q (Stone, IAEA, INDC(NDS)-0833, 2021, and for Bi arXiv:2503.19488). A site's number counts its element's sites in the structure's order. The gradients are calculated with harder PAW data than usual, which can change the gradients at elements other than Bi by about a tenth.", "Spin–orbit coupling is left out, which can move the gradients at and beside Bi. In our tests it moved some heavy elements' by next to nothing, and Bi's in Bi₂Se₃ by over half.", "The remaining notes are on the crystal's structure and ground state.", "r²SCAN puts Cu's and Ag's filled d levels too high, so such a compound's gap is typically 0.8 to 1.5 eV too narrow, and can close.", "With spin–orbit coupling a gap in r²SCAN is usually too narrow, so it needn't be nearer the real one than the gap without."], "values": {"sites": {"Ag": {"Vzz_1e21_V_per_m2": 0.97, "asymmetry": 0.0}, "Bi": {"Vzz_1e21_V_per_m2": 5.71, "asymmetry": 0.0, "Vzz_axis": "along c", "isotope": "209Bi", "quadrupole_coupling_size_MHz": 58.2, "highest_NQR_line_MHz": 9.71}, "Se1": {"Vzz_1e21_V_per_m2": -0.65, "asymmetry": 0.0}, "Se2": {"Vzz_1e21_V_per_m2": 3.86, "asymmetry": 0.0}, "O1": {"Vzz_1e21_V_per_m2": 18.3, "asymmetry": 0.2, "isotope": "17O", "quadrupole_coupling_size_MHz": 11.3, "highest_NQR_line_MHz": 3.37}, "O2": {"Vzz_1e21_V_per_m2": 17.8, "asymmetry": 0.34, "isotope": "17O", "quadrupole_coupling_size_MHz": 11.0, "highest_NQR_line_MHz": 3.23}}}, "structure": {"cell": {"a": 5.12, "c": 11.748}, "sites": [["Ag", "2a", 0, 0, 0], ["Bi", "2c", 0, 0.5, 0.25], ["Se", "2b", 0, 0, 0.5], ["Se", "2d", 0, 0.5, 0.75], ["O", "8g", 0.1276, 0.2372, 0.4216], ["O", "8g", 0.1349, 0.7391, 0.8247]], "relaxed_in": "r²SCAN", "starting_structure": "a calculated one, made by putting other elements into a structure from the Materials Project or the Crystallography Open Database and relaxing it with the learned potential PET-OMat"}, "ground_state": {"method": "r²SCAN", "program": "dft", "energy_above_hull_meV_per_atom": 0, "magnetic_order": "none"}, "notes_on_the_results": {"notes": ["By Löwdin's projections, Bi's p orbital along the axis of Vzz holds 0.45 electrons, and the two across it 0.46 each on average. These counts move charge from anions to cations, so they compare only between sites with like neighbours, and to about 0.03 electron. In our tests an imbalance of under 0.2 electron followed the gradient poorly."]}, "run_times": {"this_property": ["r²SCAN single point with electric field gradients (12 atoms, 256 k-points, 800 eV cutoff): 42 s on 4 vCPUs (AMD EPYC).", "r²SCAN single point (12 atoms, 256 k-points): 18 s on 4 vCPUs (AMD EPYC).", "Together these used 4.0 vCPU-minutes."]}}